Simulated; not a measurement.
{"formula": "Mg4AuGe", "space_group": "P4/mmm", "property": "orbital make-up of the electronic states", "method": {"name": "r²SCAN, with Löwdin's projections of the states", "program": "our DFT code", "known_error": "In our tests on 61 crystals, our DFT code and VASP agreed within 0.05 eV on a centre and 1 point on a share nine times in ten, but another choice of orbitals often changes a share by 10 to 60% of itself, and typically moves a centre by 0.1 eV, or by 0.3 for an early metal's d and 0.7 for a metal's p."}, "notes": ["Our DFT code projects the states on free atoms' orbitals, made orthogonal by Löwdin's method, and our own script averages over energy, so counts and shares are approximate.", "A shell's centre is the mean energy of the middle 80% of its filled states, over all its element's atoms, and its marks are the means around their 10% and 90% points. Its count includes its share of the bonds, so a formally empty shell has one too.", "Energies are from the Fermi level, and states are counted down to −12 eV, or −17 for Ge 4s and Ge 4p. A shell may have gaps between its marks, so its centre is a mean and needn't be a level. Weight in a distant band can pull a mark far out, and the centre too.", "Densities of states are of both spins, and are converged to about 5%, except beside narrow peaks and in dips. Those at the Fermi level are averaged over about 0.1 eV, so beside a steep edge they take in its tail.", "These states are calculated without spin–orbit coupling, which would split Au 5d."], "caution": "Some of these results are doubtful; see the notes after them.", "structure": {"cell": {"a": 4.493, "c": 6.456}, "sites": [["Mg", "4i", 0, 0.5, 0.2478], ["Au", "1a", 0, 0, 0], ["Ge", "1d", 0.5, 0.5, 0.5]], "relaxed_in": "r²SCAN", "starting_structure": "a calculated one from the Alexandria database"}, "values": {"filled_shells": {"Au 5d": {"electrons_per_atom": 9.8, "centre_eV": -5.1, "lower_mark_eV": -5.4, "upper_mark_eV": -4.7}, "Ge 4s": {"electrons_per_atom": 1.8, "centre_eV": -8.43, "lower_mark_eV": -9.3, "upper_mark_eV": -3.8}, "Ge 4p": {"electrons_per_atom": 4.5, "centre_eV": -2.24, "lower_mark_eV": -4.0, "upper_mark_eV": -0.7}}, "states_at_the_fermi_level_per_eV_per_atom": 0.32, "mean_states_per_eV_per_atom_in_ranges_from_the_fermi_level": {"−1.5 to 0 eV": 0.41, "−0.3 to 0 eV": 0.39, "0 to 0.3 eV": 0.28, "0 to 1.5 eV": 0.26}, "shares_at_the_fermi_level_percent": {"Ge 4p": 25, "Ge 4s": 2, "Au 5d": 1, "the rest": 73}, "states_at_the_fermi_level_per_eV_per_atom_of_its_element": {"Au 5d": 0.017, "Ge 4s": 0.036, "Ge 4p": 0.48}}, "ground_state": {"method": "r²SCAN", "program": "our DFT code", "energy_above_hull_meV_per_atom": 66, "magnetic_order": "none"}, "notes_on_the_results": {"notes": ["Within 1.5 eV of the Fermi level the density of states, per eV and atom and averaged over about 0.1 eV, is highest (0.51) at −0.85 eV. It stays above half of that from −2.88 to +0.88 eV, which reaches beyond those 1.5 eV. Within 1.5 eV of the Fermi level it is lowest (0.21) at the upper end of that range.", "The rest of the states lies in shells that aren't named, such as most elements' outer s, or in no orbital, as between the atoms. At the Fermi level it is so large that the named shells are a poor description. Most metals' empty p shells aren't projected on, so their neighbours' counts and shares take in part of that weight."]}, "run_times": {"this_property": ["Our DFT code, r²SCAN single point with density of states (6 atoms, 384 k-points, 2,250-point k-mesh for the density of states): 33 s on 4 vCPUs (AMD EPYC)."]}}